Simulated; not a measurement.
{"formula": "PtSi4P4", "space_group": "P1", "property": "refractive index and optical absorption", "method": {"name": "r²SCAN by independent particles, moved to HSE06's gap, without excitons, local fields, phonons or spin–orbit coupling", "program": "dft", "known_error": "In our tests on 54 crystals with direct gaps over 1.2 eV, it missed the refractive index measured below the gap by 3% on average, while Abbe numbers were about a quarter too high, and absorption near the edge was often only half the measured."}, "notes": ["If p, d or f levels of Pt form a band edge, spin–orbit coupling mixes them, which can shrink the spread between polarisations.", "The onsets share the error of HSE06's gap. In our tests on nine compounds of Pd, Pt or Ir without moments, none an oxide, fluoride or chloride, HSE06 missed the measured gap by 0.3 eV on average, either way.", "Coordinates of k are in the reciprocal axes of the conventional cell."], "caution": "The crystal's structure or ground state is in some doubt; see the notes after the results.", "values": {"refractive_index_at_long_wavelengths": 4.39, "electronic_permittivity": 19.2, "refractive_index_at_589_nm": 3.82, "refractive_index_at_589_nm_by_polarisation": {"at 12° from b": 3.74, "at 35° from c": 3.73, "at 55° from c": 4.11}, "birefringence_at_long_wavelengths": 0.884, "birefringence_at_589_nm": 0.382, "abbe_number": null, "onset_of_direct_absorption_at_1_per_μm_eV": 0.74, "onset_above_band_gap_eV": 0.39, "onset_of_direct_absorption_at_10_per_μm_eV": 0.95, "direct_absorption_at_589_nm_per_μm": 33, "efficiency_of_an_ideal_solar_cell_0.5_μm_thick_by_direct_absorption_percent": 6.0}, "structure": {"cell": {"a": 5.107, "b": 5.941, "c": 6.143, "alpha": 88.74, "beta": 72.29, "gamma": 66.12}, "sites": [["Pt", "1a", 0, 0, 0], ["Si", "1a", 0.2835, 0.3733, 0.386], ["Si", "1a", 0.4351, 0.6349, 0.8304], ["Si", "1a", 0.7073, 0.7799, 0.205], ["Si", "1a", 0.893, 0.0128, 0.6519], ["P", "1a", 0.2026, 0.0402, 0.3008], ["P", "1a", 0.4146, 0.2989, 0.7029], ["P", "1a", 0.6495, 0.4325, 0.0975], ["P", "1a", 0.8164, 0.687, 0.5401]], "relaxed_in": "r²SCAN", "starting_structure": "a calculated one from the Alexandria database"}, "ground_state": {"method": "r²SCAN", "program": "dft", "energy_above_hull_meV_per_atom": 79, "magnetic_order": "none"}, "notes_on_the_results": {"notes": ["Every transition is moved up by 0.29 eV, which makes the least direct gap 0.73 eV, as in HSE06. The band gap in HSE06 is 0.35 eV, and without phonons nothing is absorbed between the two.", "The transition across r²SCAN's least direct gap, at a point near k = (0.12, 0.45, 0.23), is allowed: its Kane energy 2|p|²/m is 1.22 eV, as a mean over polarisations.", "Some polarisation reaches 1 per μm at 0.73 eV, and at 0.89 eV all of them do, a spread of 0.16 eV. The first polarisation lies at 20° from b and the last at 27° from c, 89° apart.", "Up to 8 eV, the mean ε₂, smoothed by 0.1 eV, has peaks of 12 at 1.8 eV and 17 at 4.7 eV.", "Light of 589 nm lies above the direct gap, so the index there is the real part of a complex one, which we haven't tested and which can change fast with the wavelength. The mean index doesn't rise from 656 nm to 486, where it is 4.08 and 3.84, so it has no Abbe number.", "Sunlight (AM1.5G) offers 67.8 mA/cm² above the band gap of 0.35 eV, of which a film 500 nm thick on a mirror, with no reflection at its front, absorbs 58.0 by direct transitions. With only the radiative loss of a perfect absorber with that gap, a film's efficiency would be 6.0%.", "The remaining notes are on the crystal's structure and ground state.", "In r²SCAN, a gap as narrow as this crystal's is often half the real one, or less."]}, "run_times": {"this_property": ["HSE06 single point with band energies, 3 runs (9 atoms, 96 k-points): from 20 s (bands at 14 k-points) to 23 s (bands at 15 k-points) on 16 vCPUs (AMD EPYC), summing to 65 s.", "r²SCAN single point with independent-particle optics (9 atoms, 210 k-points, 105-point k-mesh for the optics, 65 bands, k·p interpolation between the k-points): 47 s on 4 vCPUs (AMD EPYC).", "r²SCAN single point with independent-particle optics (9 atoms, 210 k-points, 1 k-point for the optics, 17 empty bands): 30 s on 4 vCPUs (AMD EPYC).", "Together these used 22 vCPU-minutes."]}}